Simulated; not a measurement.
{"formula": "Rb3AsSe16", "space_group": "Fd-3", "property": "refractive index and optical absorption", "method": {"name": "r²SCAN+rVV10 by independent particles, moved to HSE06's gap, without excitons, local fields, phonons or spin–orbit coupling", "program": "dft", "known_error": "In our tests on 54 crystals with direct gaps over 1.2 eV, it missed the refractive index measured below the gap by 3% on average, while Abbe numbers were about a quarter too high, and absorption near the edge was often only half the measured."}, "notes": ["The onsets share the error of HSE06's gap. In our tests on 150 semiconductors to which it gave 1 to 4 eV, HSE06 missed the measured gap by 0.3 eV on average, and was up to about 1 eV too narrow in ionic ones.", "Coordinates of k are in the reciprocal axes of the conventional cell.", "The remaining notes are on the crystal's structure and ground state.", "The gap in r²SCAN+rVV10 is typically 20 to 30% too narrow, by our tests."], "caution": "Some of these results are doubtful; see the notes after them.", "structure": {"origin_choice": 2, "cell": {"a": 16.659}, "sites": [["Rb", "8a", 0.125, 0.125, 0.125], ["Rb", "16d", 0.5, 0.5, 0.5], ["As", "8b", 0.625, 0.625, 0.625], ["Se", "32e", 0.2944, 0.2944, 0.2944], ["Se", "96g", 0.0119, 0.1122, 0.9291]], "relaxed_in": "r²SCAN+rVV10", "starting_structure": "a calculated one from the Materials Project"}, "values": {"refractive_index_at_long_wavelengths": 2.88, "electronic_permittivity": 8.28, "refractive_index_at_589_nm": 3.9, "abbe_number": null, "onset_of_direct_absorption_at_1_per_μm_eV": 1.96, "onset_above_band_gap_eV": 0.18, "onset_of_direct_absorption_at_10_per_μm_eV": 2.14, "direct_absorption_at_589_nm_per_μm": 5.9, "efficiency_of_an_ideal_solar_cell_0.5_μm_thick_by_direct_absorption_percent": 21.6}, "ground_state": {"method": "r²SCAN+rVV10", "program": "dft", "energy_above_hull_meV_per_atom": 0, "magnetic_order": "none"}, "notes_on_the_results": {"notes": ["Every transition is moved up by 0.54 eV, which makes the least direct gap 1.81 eV, as in HSE06. The band gap in HSE06 is 1.78 eV, and without phonons nothing is absorbed between the two.", "The transition across r²SCAN+rVV10's least direct gap, at a point near k = (0.67, 0, 0), is forbidden or nearly so: its Kane energy 2|p|²/m is under 0.01 eV. The first transition at that point whose mean Kane energy is 1 eV or more lies 0.66 eV higher.", "Up to 9 eV, the mean ε₂, smoothed by 0.1 eV, has peaks of 14 at 2.7 eV, 8.6 at 3.5 eV and 6.5 at 7.8 eV.", "Light of 589 nm lies above the direct gap, so the index there is the real part of a complex one, which we haven't tested and which can change fast with the wavelength. The index rises by 0.4872 from 656 to 486 nm, for an Abbe number of 6.0, which doesn't count, since the crystal absorbs at or near those wavelengths.", "Sunlight (AM1.5G) offers 20.1 mA/cm² above the band gap of 1.78 eV, of which a film 500 nm thick on a mirror, with no reflection at its front, absorbs 15.9. With only the radiative loss of a perfect absorber with that gap, a film's efficiency would be 21.6%."]}, "run_times": {"this_property": ["HSE06 single point with band energies (40 atoms, 4 k-points, bands at 4 k-points): 46 s on 32 vCPUs (Intel Xeon).", "r²SCAN+rVV10 single point with independent-particle optics (40 atoms, 16 k-points, 501 bands, k·p interpolation between the k-points): 93 s on 16 vCPUs (Intel Xeon).", "r²SCAN+rVV10 single point with independent-particle optics (40 atoms, 16 k-points, 1 k-point for the optics, 62 empty bands): 46 s on 16 vCPUs (Intel Xeon).", "Together these used 62 vCPU-minutes."]}}